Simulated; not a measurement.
{"formula": "PbGdCuS3", "space_group": "Cmcm", "property": "relaxed structure and formation energy", "method": {"name": "r²SCAN", "program": "dft", "known_error": "On compounds other than oxides and halides in our tests, it missed measured formation enthalpies by 0.06 eV per atom and volumes by 1.6% on average. Its competing phases and elements may have used any of our builds. Put on one zero, their energies agreed within 0.13 meV per atom in nine of ten, but about one magnetic run in fifty ended in another state."}, "notes": ["A learned potential took the relaxation's first steps, and DFT finished it. No distortion of lower symmetry was looked for, except any that an order of spins or orbitals brings, so the crystal may be unstable against one.", "The values with spin–orbit coupling rest on a further run, with no atom moved and the spins started along c. All the others leave it out. In our tests on four compounds of Pb, formation energies lay 0.12 eV per atom below measured enthalpies on average without the coupling, and 0.03 below with it.", "The hull is built from a list of measured and predicted phases of these elements, in the same method. Most of those were relaxed by a learned potential and then loosely by DFT, which in a few left the potential's cell as it was.", "In our tests the cohesive energies of 22 transition metals missed by 0.4 eV per atom on average, and a compound carries its elements' errors in proportion.", "Without spin–orbit coupling, which lowers free atoms of Tl, Pb, Bi and Po, the cohesive energy is too high.", "A label such as S1 counts that element's sites, in the structure's order.", "Its gap is called direct or indirect in the zone of the magnetic cell, which is twice as large as the crystal's primitive cell and folds its bands.", "The gap in r²SCAN is typically 20 to 30% too narrow, by our tests.", "With spin–orbit coupling a gap in r²SCAN is usually too narrow, so it needn't be nearer the real one than the gap without.", "r²SCAN can choose the wrong magnetic order, or give one to a crystal that really has none."], "caution": "Some of these results are doubtful; see the notes after them.", "structure": {"cell": {"a": 3.937, "b": 12.998, "c": 10.36}, "sites": [["Pb", "4c", 0, 0.246, 0.25], ["Gd", "4a", 0, 0, 0], ["Cu", "4c", 0, 0.5291, 0.25], ["S", "4c", 0, 0.9243, 0.25], ["S", "8f", 0, 0.3624, 0.5727]], "relaxed_in": "r²SCAN", "before_relaxation": {"source": "a calculated one, made by putting other elements into a structure from the Materials Project or the Crystallography Open Database and relaxing it with the learned potential PET-OMat", "space_group": "Cmcm", "cell": {"a": 3.939, "b": 13.109, "c": 10.393}, "sites": [["Pb", "4c", 0, 0.2455, 0.25], ["Gd", "4a", 0, 0, 0], ["Cu", "4c", 0, 0.53, 0.25], ["S", "4c", 0, 0.925, 0.25], ["S", "8f", 0, 0.3626, 0.5719]]}}, "values": {"formation_energy_eV_per_atom": -1.281, "energy_above_hull_meV_per_atom": 1, "cohesive_energy_eV_per_atom": 4.55, "band_gap_eV": 1.88, "gap_is_direct": false, "least_direct_gap_eV": 1.91, "density_g_per_cm3": 6.57, "volume_Å3_per_atom": 22.09, "magnetic_order": "antiferromagnetic", "kind_of_order_is_decided_in_this_method": true, "net_moment_μB_per_formula_unit": 0.0, "formation_energy_with_spin_orbit_eV_per_atom": -1.235, "band_gap_with_spin_orbit_eV": 1.51, "dimensions_of_bonding": 3, "is_polar": false, "nearest_neighbours_Å": {"Cu–S": 2.32, "Gd–S": 2.76, "Pb–S": 3.04}, "neighbours": {"Pb": "6 S at 3.04 Å [PbS₆ trigonal prism]", "Gd": "6 S (4 at 2.76 and 2 at 2.77 Å) and 4 Cu at 3.27 Å [GdS₆ octahedron]", "Cu": "4 S (2 at 2.32 and 2 at 2.39 Å) and 4 Gd at 3.27 Å [CuS₄ tetrahedron]", "S1": "2 Cu at 2.39 Å (111° apart), 2 Gd at 2.77 Å and 2 Pb at 3.04 Å", "S2": "1 Cu at 2.32 Å, 2 Gd at 2.76 Å and 2 Pb at 3.04 Å"}, "shortest_distances_of_other_pairs_Å": {"Pb–Cu": 3.44, "Pb–Pb": 3.94, "Gd–Gd": 3.94, "Cu–Cu": 3.94}, "lowest_mixture_of_other_formulas": [{"formula": "GdCuS2", "space_group": "P2_1/c", "share_of_atoms": 0.667, "formation_energy_eV_per_atom": -1.59, "structure_is_from": "the Materials Project"}, {"formula": "PbS", "space_group": "Fm-3m", "share_of_atoms": 0.333, "formation_energy_eV_per_atom": -0.666, "structure_is_from": "the Materials Project"}], "energy_above_that_mixture_meV_per_atom": 1}, "measured": ["Measured on CuGdPbS3 (phase not stated): density 6.65 g/cm³ (calculated from lattice parameters, X-ray)."], "notes_on_the_results": {"notes": ["Through its 6 S, Pb shares faces with 2 Pb, edges with 2 Gd and 3 Cu, and corners with 8 Gd and 2 Cu. Through its 6 S, Gd shares edges with 2 Pb, 2 Gd and 4 Cu, and corners with 8 Pb and 2 Gd (Gd–S–Gd 138°). Through its 4 S, Cu shares edges with 3 Pb and 4 Gd, and corners with 2 Pb and 2 Cu (Cu–S–Cu 111°).", "The formation energy is relative to fcc Pb, ferromagnetic hcp Gd, fcc Cu and orthorhombic S₈.", "Another structure of this formula, one built by analogy with a form of PbYCuS₃, in space group Pnma, lies 3 meV per atom below the crystal, which counts as a tie, and has nearly the same volume.", "The relaxed crystal is itself among the listed phases, one built by analogy with a form of PbYCuS₃.", "Its band edges weren't searched for again with spin–orbit coupling, so its gap with that may be too wide."]}, "run_times": {"relaxation_and_ground_state": ["r²SCAN single point, 13 runs (spin-polarised): from 7 s (12 atoms, 24 k-points, light settings) to 42 s (24 atoms, 12 k-points, light settings) on 4 vCPUs, summing to 4.1 min.", "r²SCAN relaxation, 3 runs (spin-polarised): from 9 s (12 atoms, 48 k-points, 6 steps) to 24 s (24 atoms, 96 k-points, 2 steps) on 16 vCPUs (AMD EPYC), summing to 42 s.", "r²SCAN relaxation (12 atoms, 192 k-points, spin-polarised, 2 steps): 4 s on one H100 GPU.", "r²SCAN single point with band energies, 2 runs (24 atoms, 96 k-points, spin-polarised): 25 s (bands at 15 k-points) and 38 s (bands at 58 k-points) on 16 vCPUs (AMD EPYC).", "r²SCAN single point with band energies, 2 runs (24 atoms, spin-polarised): 27 s (12 k-points, bands at 13 k-points) and 1.7 min (96 k-points, bands at 50 k-points) on 4 vCPUs.", "r²SCAN+SOC single point with band energies (24 atoms, 12 k-points, bands at 13 k-points): 32 min on 4 vCPUs (Intel Xeon Platinum 8488C).", "Together these used 3.0 vCPU-hours and 4 s of an H100."]}}